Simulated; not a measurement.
{"formula": "Ti5Ga2Sn", "space_group": "I4/mcm", "property": "Bader charges", "method": {"name": "r²SCAN, with Bader's analysis of the density", "program": "our DFT code", "known_error": "In our tests on over 100 crystals, our DFT code's and VASP's mean charges of an element differed by 0.01 e in the median, and by about 0.3 e at most, in perchlorates, where our DFT code's match a calculation with all the electrons."}, "notes": ["Sites are numbered by element in the order of the structure's list, and are given only where an element's atoms differ by 0.05 e or more.", "A Bader charge is not an oxidation state: in a salt it's usually smaller, and in an alloy it also counts how the atoms share the space.", "Our own script averages the atoms' charges, and gives any maximum of the density on a bond between two like atoms of a non-metal or metalloid to those atoms.", "Electrons between the atoms, as in an electride, count as an atom's unless the density has a maximum there.", "The values leave out spin–orbit coupling.", "The remaining notes are on the crystal's structure and ground state.", "r²SCAN can give a metal moments that are too large, or that the real one lacks, and can choose the wrong order."], "values": {"mean_charges_e": {"Ti": 1.02, "Ga": -1.58, "Sn": -1.93}, "charges_of_unlike_sites_e": {"Ti1": 1.11, "Ti2": 0.99}, "mean_basin_volumes_Å3": {"Ti": 13.2, "Ga": 21.9, "Sn": 29.7}}, "structure": {"cell": {"a": 6.866, "c": 11.857}, "sites": [["Ti", "4c", 0, 0, 0], ["Ti", "16l", 0.1626, 0.6626, 0.1486], ["Ga", "8h", 0.3664, 0.8664, 0], ["Sn", "4a", 0, 0, 0.25]], "relaxed_in": "r²SCAN", "starting_structure": "a calculated one from the Alexandria database"}, "ground_state": {"method": "r²SCAN", "program": "our DFT code", "energy_above_hull_meV_per_atom": 42, "magnetic_order": "ferromagnetic"}, "run_times": {"this_property": ["Our DFT code, r²SCAN single point with Bader charges (16 atoms, 7×7×7 k-mesh, spin-polarised): 28 s on 16 vCPUs (AMD EPYC)."]}}